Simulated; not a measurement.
{"formula": "ScHfRuIr", "space_group": "F-43m", "property": "Mössbauer parameters", "of": {"nucleus": "193Ir"}, "method": {"name": "r²SCAN", "program": "dft", "known_error": "In our tests its isomer shifts missed 7 measured ones by 0.12 mm/s on average, of a range of 2.5, but none was in an alloy."}, "notes": ["The parameters are for atoms at rest. They are calculated with harder PAW data than usual. Velocities are for the γ ray of 73 keV.", "The isomer shift is against Ir metal, from the density at the nucleus by a straight line that is fitted to the measured shifts of 7 sites. So few sites make the known error itself unsure, and five of them are complex ions, which we calculated in salts of our own choice.", "The values leave out spin–orbit coupling."], "structure": {"cell": {"a": 6.445}, "sites": [["Sc", "4a", 0, 0, 0], ["Hf", "4b", 0.5, 0.5, 0.5], ["Ru", "4c", 0.25, 0.25, 0.25], ["Ir", "4d", 0.75, 0.75, 0.75]], "relaxed_in": "r²SCAN", "starting_structure": "a calculated one from the Alexandria database"}, "values": {"sites": {"Ir": {"isomer_shift_mm_per_s": 1.29, "quadrupole_splitting_mm_per_s": 0}}}, "ground_state": {"method": "r²SCAN", "program": "dft", "energy_above_hull_meV_per_atom": 0, "magnetic_order": "none"}, "notes_on_the_results": {"notes": ["By Löwdin's projections, Ir's d orbitals hold 8.00 electrons. These counts move charge from anions to cations, so they compare only between sites with like neighbours, and to about 0.03 electron."]}, "run_times": {"this_property": ["r²SCAN single point with electric field gradients, 2 runs (4 atoms, 800 eV cutoff): 47 s (18×18×18 k-mesh) and 1.7 min (25×25×25 k-mesh) on 4 vCPUs (AMD EPYC).", "r²SCAN single point (4 atoms, 15×15×15 k-mesh): 17 s on 4 vCPUs (AMD EPYC).", "Together these used 11 vCPU-minutes."]}}